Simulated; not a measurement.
{"formula": "SrLa2Pt9", "space_group": "R-3m", "property": "electric field gradients and quadrupole couplings", "method": {"name": "r²SCAN", "program": "dft", "known_error": "These runs use's own PAW data, which differ from the ground state's."}, "notes": ["The gradients are for atoms at rest. Vzz is the tensor's principal value of largest size. A coupling is the size of eQVzz/h, for the isotope's tabulated quadrupole moment Q (Stone, IAEA, INDC(NDS)-0833, 2021). A site's number counts its element's sites in the structure's order.", "Spin–orbit coupling is left out, which can move the gradients at and beside Pt. In our tests it moved some heavy elements' by next to nothing, and Bi's in Bi₂Se₃ by over half."], "caution": "Some of these results are doubtful; see the notes after them.", "values": {"sites": {"Sr": {"Vzz_1e21_V_per_m2": 9.88, "asymmetry": 0.0, "isotope": "87Sr", "quadrupole_coupling_size_MHz": 72.8, "highest_NQR_line_MHz": 12.1}, "La": {"Vzz_1e21_V_per_m2": 2.13, "asymmetry": 0.0, "isotope": "139La", "quadrupole_coupling_size_MHz": 10.6, "highest_NQR_line_MHz": 2.27}, "Pt1": {"Vzz_1e21_V_per_m2": -26.7, "asymmetry": 0.0, "Vzz_axis": "along c"}, "Pt2": {"Vzz_1e21_V_per_m2": -11.8, "asymmetry": 0.0, "Vzz_axis": "along c"}, "Pt3": {"Vzz_1e21_V_per_m2": -22.8, "asymmetry": 0.81, "Vzz_axis": "at 45° to its shortest bond (to Pt)"}}}, "structure": {"cell": {"a": 5.49, "c": 26.702}, "sites": [["Sr", "3a", 0, 0, 0], ["La", "6c", 0, 0, 0.1384], ["Pt", "3b", 0, 0, 0.5], ["Pt", "6c", 0, 0, 0.3322], ["Pt", "18h", 0.165, 0.835, 0.2495]], "relaxed_in": "r²SCAN", "starting_structure": "a calculated one from the Alexandria database"}, "ground_state": {"method": "r²SCAN", "program": "dft", "energy_above_hull_meV_per_atom": 30, "magnetic_order": "none"}, "notes_on_the_results": {"notes": ["By Löwdin's projections in the DFT code, Pt1's d orbitals hold 8.95 electrons, and dxy + dx²−y² − (dxz + dyz)/2 − dz² is +0.14, with z along the axis of Vzz; Pt2's d orbitals hold 9.07 electrons, and dxy + dx²−y² − (dxz + dyz)/2 − dz² is +0.23, with z along the axis of Vzz; Pt3's d orbitals hold 8.96 electrons, and dxy + dx²−y² − (dxz + dyz)/2 − dz² is +0.11, with z along the axis of Vzz. These counts move charge from anions to cations, so they compare only between sites with like neighbours, and to about 0.03 electron. A positive imbalance makes Vzz more positive, but uneven p orbitals, which aren't counted, often outweigh it.", "The gradient at Pt1, Pt2 and Pt3 is what is left of large parts that cancel.", "At Sr and La, a coarser mesh of k-points may change the gradient by up to a quarter, or by 0.04 × 10²¹ V/m² where it is small.", "We haven't compared a gradient at Pt1, Pt2 and Pt3 with measurement, so the known error doesn't cover it.", "Where the asymmetry is near 1, Vzz's sign and axis say little."]}, "run_times": {"this_property": ["r²SCAN single point with electric field gradients (12 atoms, 864 k-points): 78 s on 4 vCPUs (Intel Xeon).", "r²SCAN single point with electric field gradients on a coarser k-mesh as a check (12 atoms, 500 k-points): 31 s on 4 vCPUs (Intel Xeon).", "r²SCAN single point (12 atoms, 500 k-points): 36 s on 4 vCPUs (Intel Xeon).", "Together these used 9.7 vCPU-minutes."]}}